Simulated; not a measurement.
{"formula": "YVB4", "space_group": "Pbam", "property": "surface energy and work function", "of": {"face": "(1 0 0)", "termination": "B (out of YVB2), with B at 0.47 Å, YVB (out of YVB2) at 1.45 Å and B at 2.04 Å beneath it as cut"}, "method": {"name": "r²SCAN on a slab", "program": "dft", "known_error": "In our r²SCAN tests, work functions were 0.2 eV too low on average and up to 0.7 (37 faces of 16 crystals), and five elements' mean surface energies within 21% of measurement; compounds' are untested."}, "notes": ["The surface stress is rough: in our test on one face of a metal, it went from 0.8 to 1.9 N/m with the mesh and the thickness.", "The cut isn't flat, but goes round some atoms.", "The slab is bare and stoichiometric. A learned potential (PET-OMat) chose its cut and starting positions, from which r²SCAN relaxed it. A reconstruction may have been missed, and no other thickness was tried."], "structure": {"cell": {"a": 6.005, "b": 11.621, "c": 3.439}, "sites": [["Y", "4g", 0.1239, 0.1515, 0], ["V", "4g", 0.1266, 0.4173, 0], ["B", "4h", 0.0233, 0.6918, 0.5], ["B", "4h", 0.1144, 0.5473, 0.5], ["B", "4h", 0.1364, 0.9675, 0.5], ["B", "4h", 0.2146, 0.8147, 0.5]], "relaxed_in": "r²SCAN", "starting_structure": "a calculated one from the Materials Project", "slab": {"atoms": 48, "thickness_A": 12.0, "surface_cell": {"a": 3.44, "b": 11.62, "gamma": 90.0}}}, "values": {"surface_energy_J_per_m2": 2.94, "work_function_eV": 4.39, "tensile_surface_stress_averaged_over_directions_N_per_m": 0.3, "outer_atoms_move_out_from_slab_middle_A": {"B": -0.25}}, "ground_state": {"method": "r²SCAN", "program": "dft", "energy_above_hull_meV_per_atom": 0, "magnetic_order": "none"}, "notes_on_the_results": {"notes": ["The cut breaks 50.0 Y–B (2.63 to 2.77 Å), 15.0 Y–V (3.09 to 3.12 Å) and 10.0 B–B (1.80 to 1.83 Å) bonds per nm², for the two new faces together."]}, "run_times": {"this_property": ["The learned potential PET-OMat, first guess at the structure, which DFT may not use (24 atoms): 10 s on 4 vCPUs (AMD EPYC).", "The learned potential PET-OMat, screening and relaxations of candidate slabs, 4 runs: from 44 s (at most 112 atoms, 1 face) to 3.7 min (at most 112 atoms, 12 faces) on 16 vCPUs, summing to 7.5 min.", "r²SCAN relaxation in a fixed cell, 3 runs (cell with vacuum, 6 steps): from 21 s (24 atoms, 66 k-points) to 94 s (120 atoms, 12 k-points) on 16 vCPUs (AMD EPYC), summing to 2.9 min.", "r²SCAN single point, 6 runs: from 21 s (24 atoms, 880 k-points) to 2.0 min (120 atoms, 30 k-points, cell with vacuum) on 16 vCPUs (AMD EPYC), summing to 5.0 min.", "Together these used 4.1 vCPU-hours.", "These runs were for 3 cuts of its faces together."]}}